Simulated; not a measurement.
{"formula": "Ba2Sn3Sb6", "space_group": "Pnma", "property": "relaxed structure and formation energy", "method": {"name": "r²SCAN+rVV10", "program": "dft"}, "notes": ["The values with spin–orbit coupling rest on a further run, with no atom moved. All the others leave it out.", "The hull is built from a list of measured and predicted phases of these elements, in the same method. Most of those were relaxed by a learned potential and then loosely by DFT, which in a few left the potential's cell as it was.", "A label such as Ba1 counts that element's sites, in the structure's order.", "The formation energy is relative to bcc Ba, grey Sn and rhombohedral Sb.", "Our list of phases has no other structure of this formula, so none was compared."], "caution": "Some of these results are doubtful; see the notes after them.", "structure": {"cell": {"a": 13.459, "b": 4.434, "c": 24.806}, "sites": [["Ba", "4c", 0.0492, 0.25, 0.0794], ["Ba", "4c", 0.1305, 0.25, 0.3907], ["Sn", "4c", 0.0423, 0.25, 0.2504], ["Sn", "4c", 0.196, 0.25, 0.733], ["Sn", "4c", 0.3203, 0.25, 0.0973], ["Sb", "4c", 0.0662, 0.25, 0.6439], ["Sb", "4c", 0.1605, 0.25, 0.9214], ["Sb", "4c", 0.3032, 0.25, 0.4966], ["Sb", "4c", 0.348, 0.25, 0.3012], ["Sb", "4c", 0.3851, 0.25, 0.6849], ["Sb", "4c", 0.4301, 0.25, 0.9969]], "relaxed_in": "r²SCAN+rVV10", "before_relaxation": {"source": "a measured one from the Crystallography Open Database", "space_group": "Pnma", "cell": {"a": 13.351, "b": 4.41, "c": 24.449}, "sites": [["Ba", "4c", 0.0484, 0.25, 0.0796], ["Ba", "4c", 0.1312, 0.25, 0.3908], ["Sn", "4c", 0.0417, 0.25, 0.2506], ["Sn", "4c", 0.1948, 0.25, 0.734], ["Sn", "4c", 0.3205, 0.25, 0.0976], ["Sb", "4c", 0.0653, 0.25, 0.6442], ["Sb", "4c", 0.1609, 0.25, 0.9224], ["Sb", "4c", 0.3017, 0.25, 0.4983], ["Sb", "4c", 0.3487, 0.25, 0.3033], ["Sb", "4c", 0.3838, 0.25, 0.6851], ["Sb", "4c", 0.4297, 0.25, 0.9962]]}}, "values": {"formation_energy_eV_per_atom": -0.525, "energy_above_hull_meV_per_atom": 0, "cohesive_energy_eV_per_atom": 3.4, "band_gap_eV": 0.15, "gap_is_direct": false, "least_direct_gap_eV": 0.22, "density_g_per_cm3": 6.11, "volume_Å3_per_atom": 33.64, "magnetic_order": "none", "formation_energy_with_spin_orbit_eV_per_atom": -0.525, "band_gap_with_spin_orbit_eV": 0.12, "least_direct_gap_with_spin_orbit_eV": 0.18, "dimensions_of_bonding": 3, "is_polar": false, "nearest_neighbours_Å": {"Sn–Sb": 2.81, "Sb–Sb": 2.91, "Ba–Sb": 3.51}, "neighbours": {"Ba1": "8 Sb at 3.54 to 4.01 Å and 1 Sn at 3.68 Å [1 more Sb at 4.20 Å]", "Ba2": "9 Sb at 3.51 to 3.88 Å, 1 Sn at 3.68 Å and 2 Ba at 4.43 Å [1 more Sn at 4.19 Å]", "Sn1 and Sn3": "3 Sb at 2.90 to 2.93 Å and 1 Ba at 3.68 Å [1 more Ba at 4.19 to 4.24 Å]", "Sn2": "4 Sb (1 at 2.81, 1 at 2.82 and 2 at 2.85 Å) [tetrahedron, angles 102 to 116°]", "Sb1 and Sb5": "3 Sn at 2.81 to 2.93 Å and 2 Ba at 3.54 to 3.56 Å", "Sb2": "2 Sb at 2.94 Å (98° apart) and 4 Ba (2 at 3.59 and 2 at 3.66 Å) [1 more Ba at 4.20 Å]", "Sb3": "2 Sb at 2.94 Å (98° apart), 4 Ba (1 at 3.51, 2 at 3.62 and 1 at 3.81 Å) and 2 Sn at 3.73 Å", "Sb4": "3 Sn (2 at 2.85 and 1 at 2.91 Å), 2 Ba at 3.67 and 4.01 Å and 2 Sb at 3.72 Å", "Sb6": "1 Sn at 2.90 Å, 2 Sb at 2.91 Å and 3 Ba (2 at 3.54 and 1 at 3.88 Å) [3 more Sb at 3.84 to 3.94 Å]"}, "shortest_distances_of_other_pairs_Å": {"Sn–Sn": 3.92}, "lowest_mixture_of_other_formulas": [{"formula": "BaSn3Sb4", "space_group": "Pnma", "share_of_atoms": 0.727, "formation_energy_eV_per_atom": -0.374, "structure_is_by_analogy": true}, {"formula": "BaSb2", "space_group": "P2_1/m", "share_of_atoms": 0.273, "formation_energy_eV_per_atom": -0.903, "structure_is_from": "the Materials Project"}], "energy_above_that_mixture_meV_per_atom": -7}, "measured": ["Measured at 223 K: a = 13.351 Å, b = 4.410 Å and c = 24.449 Å (Inorganic Chemistry, 1996; COD 4323978). The relaxed volume is 2.8% larger. In the measured cell, the relaxed fractional coordinates put every atom within 0.06 Å of its measured place."], "notes_on_the_results": {"notes": ["DFT reaches this structure both by itself and after a learned potential has taken the relaxation's first steps. No distortion of lower symmetry was looked for, except any that an order of spins or orbitals brings, so the crystal may be unstable against one.", "With a gap as narrow as this crystal's, r²SCAN+rVV10 can put the wrong valley lowest, as it does in Ge.", "The relaxed crystal is itself among the listed phases, one from the Materials Project, and the Materials Project or the COD lists a sample in its space group.", "No moments survive from a start with parallel spins.", "The band gap is indirect, from Γ to a point near k = (0.39, 0, 0). At their nearest, the two edges' k-points lie 0.18 Å⁻¹ apart. The least direct gap lies at a point near k = (0, 0, 0.27). Here k is in the reciprocal axes of the conventional cell.", "Spin–orbit coupling changes the gap by at most a third, and on average narrows the direct gaps by under a third of the least one, so the bands are taken not to be inverted by it. Its band edges weren't searched for again with spin–orbit coupling, so its gap with that may be too wide.", "In r²SCAN+rVV10, a gap as narrow as this crystal's is often half the real one, or less."], "on_the_method": {"known_error": "On compounds with a large volume per atom in our tests, it missed measured formation enthalpies by 0.06 eV per atom and volumes by 1.7% on average. Its competing phases and elements may have used any of our builds. Put on one zero, their energies agreed within 0.13 meV per atom in nine of ten, but about one magnetic run in fifty ended in another state."}}, "run_times": {"relaxation_and_ground_state": ["The learned potential PET-MAD, first guess at the structure, which DFT may not use (44 atoms): 16 s on 4 vCPUs (AMD EPYC).", "r²SCAN+rVV10 single point, 6 runs (44 atoms): from 14 s (10 k-points) to 25 s (8 k-points, spin-polarised) on 16 vCPUs (AMD EPYC), summing to 2.0 min.", "r²SCAN+rVV10 relaxation, 2 runs (44 atoms): 30 s (8 k-points, 6 steps) and 50 s (16 k-points, 8 steps) on 16 vCPUs (AMD EPYC).", "r²SCAN+rVV10 single point with band energies, 3 runs (44 atoms, 16 k-points): from 38 s (bands at 21 k-points) to 59 s (bands at 42 k-points) on 16 vCPUs (AMD EPYC), summing to 2.3 min.", "r²SCAN+rVV10+SOC single point with band energies (44 atoms, 10 k-points, bands at 15 k-points): 2.6 min on 16 vCPUs (AMD EPYC).", "Together these used 2.2 vCPU-hours."]}}